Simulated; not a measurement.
{"formula": "Zr2Au4Al3", "space_group": "Cmce", "property": "plasma frequency and Fermi velocity", "method": {"name": "r²SCAN", "program": "The DFT code and BoltzTraP2 26.3.1", "known_error": "In our tests on 28 metals, its plasma frequencies missed the measured ones by 13% in the median and were mostly too high, most of all in the magnets Fe and FeSn, at 1.7 and 2.6 times the measured."}, "notes": ["BoltzTraP2 interpolated the bands from 840 irreducible k-points. The sums over the Fermi surface are at 300 K, without spin–orbit coupling. The plasma frequency is Drude's, unscreened. All electrons are taken to have one mean free path λ, which isn't calculated. Correlations that make electrons heavier are left out.", "These are the figures of the magnetic order that is given, and can change much with that order."], "caution": "The crystal's structure or ground state is in some doubt; see the notes after the results.", "structure": {"cell": {"a": 5.695, "b": 15.099, "c": 7.465}, "sites": [["Zr", "8f", 0, 0.1006, 0.3951], ["Au", "8e", 0.25, 0.4371, 0.25], ["Au", "8f", 0, 0.1758, 0.0217], ["Al", "4a", 0, 0, 0], ["Al", "8e", 0.25, 0.263, 0.25]], "relaxed_in": "r²SCAN", "starting_structure": "a calculated one from the Alexandria database"}, "values": {"plasma_frequency_eV": 2.89, "rms_fermi_velocity_1e5_m_per_s": 3.37, "resistivity_times_mean_free_path_1e-16_ohm_m2": 21.6, "lowest_plasma_frequency_eV": 1.96, "highest_plasma_frequency_eV": 3.44, "resistivity_times_mean_free_path_along_best_axis_1e-16_ohm_m2": 16.9, "resistivity_times_mean_free_path_along_worst_axis_1e-16_ohm_m2": 40.4, "spin_polarisation_of_current_percent": -6}, "ground_state": {"method": "r²SCAN", "program": "dft", "energy_above_hull_meV_per_atom": 38, "magnetic_order": "ferromagnetic", "kind_of_order_is_decided_in_this_method": false}, "notes_on_the_results": {"notes": ["The plasma frequency is 3.44 eV along a, 3.07 along c and 1.96 along b, with a root mean square of 2.89.", "The resistivity times λ is 16.9 × 10⁻¹⁶ Ω m² along a, 18.2 along c and 40.4 along b, with a harmonic mean of 21.6.", "The mean plasma frequency is 1.99 eV for the majority spin and 2.10 eV for the minority spin, which add in squares. In these sums the two spins have 0.26 and 0.24 states per eV and atom, with root-mean-square velocities of 3.20 and 3.54 × 10⁵ m/s. With one relaxation time, the current's spin polarisation is 6%, in favour of the minority spin.", "The remaining notes are on the crystal's structure and ground state.", "The magnetic order is undecided, since the lowest states are too close to rank with confidence. DFT often gives a metal weak moments that the real one lacks, so this one's may not be real."]}, "run_times": {"this_property": ["r²SCAN single point with band energies, 8 runs (18 atoms, 320 k-points, spin-polarised): from 54 s (bands at 50 k-points) to 2.7 min (bands at 420 k-points) on 16 vCPUs, summing to 16 min.", "BoltzTraP2, band interpolation and Boltzmann transport, 4 runs (18 atoms): from 3 s (17 bands, 50 irreducible k-points) to 8 s (18 bands, 840 irreducible k-points) on 4 vCPUs (Intel Xeon), summing to 19 s.", "Together these used 4.4 vCPU-hours."]}}